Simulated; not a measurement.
{"material": "CuPd(110) on Y₂SiO₅(001) (X2 oxyorthosilicate structure)", "family": "metal films on oxides and halides", "design": {"metal": "CuPd(110)", "substrate": "Y2SiO5(001)"}, "interface": "CuPd(110) on Y₂SiO₅(001) (X2 oxyorthosilicate structure)", "metal_structure": "caesium chloride", "model": "A clean film on a clean face, at 0 K. It is strained to a common cell with at least six of its atoms to a layer, and never to a smaller one or a multiple of that, even where the two lattices match, so it usually meets the face at many different sites. The work of adhesion is the work to part them, or twice the metal's surface energy if that is less. The contact angle follows from it by the Young–Dupré equation.", "method": "r²SCAN+rVV10 with PAW at 450 eV, in the DFT code. The learned potential PET-MAD searched for the face's reconstruction and the film's placing, and DFT relaxed the lowest that it found, with the ceramic's lower half held and the film's outer layers rigid. There is no dipole correction. Each material's crystal and surface energy, and an insulator's band edges, were calculated once beforehand, and aren't among this design's timed runs.", "check_against_measurements": {"summary": "The work of adhesion was compared with published wetting, mostly read at second hand (Harding 1970, Ogino 1973, Li 1992, Gladkikh 2015, and others). Nearly all is of liquid drops, whose works were divided by 0.78, the median ratio of the liquids' measured tensions to the calculated surface energies. On 46 pairs, changes were 0.73 J/m² off, against 0.84 for predicting none, but changes of substrate alone were no better than predicting none, and Fe, Co and Ni on silica came out about 1 J/m² too low. So the least change is supported only for a change of metal. A single contact angle, fitted to all pairs, does better, at 0.60. Pairs that reacted in the laboratory were left out, though some are allowed here, such as Ti on MgO. The angle was not scored, and the height and the barrier are unchecked. Three pairs that were found later, on Y₂O₃ and BaTiO₃, were missed by 0.4 to 0.6 J/m², and leave those figures nearly as they are. Only 16 of the listed crystals were compared, so the rest are unchecked, as are films of Sb, Bi and compounds.", "properties": {"work of adhesion": {"bar": "missed, with an error in a change of 0.73 J/m² where at most 0.45 was allowed, and 73% of signs right where 80% were needed", "least_change_taken_as_resolved": "0.8 J/m²"}}, "failed": {"a work of adhesion's change between two substrates": "an error in a change of 0.68 J/m², against a bar of 0.45 and 0.60 for predicting no change"}}, "warnings": ["The film is perfectly ordered, and none of its elements is let gather at a face. Its contact angle is only formal."], "work_of_adhesion_J_per_m2": 1.09, "work_to_part_J_per_m2": 1.09, "work_to_part_before_sides_relax_J_per_m2": 1.36, "work_to_part_by_PET_MAD_J_per_m2": 0.75, "given_back_as_sides_relax_J_per_m2": {"film": 0.14, "ceramic": 0.13}, "contact_angle_degrees": 116, "metal_surface_energy_J_per_m2": 1.95, "ceramic_surface_energy_mean_of_both_faces_J_per_m2": 1.57, "first_layer_above_highest_ceramic_atom_angstrom": 2.15, "first_layer_to_nearest_ceramic_atom": {"Cu–Y": {"least_angstrom": 2.66, "mean_angstrom": 3.42, "film_atoms": 12, "film_atoms_near_the_least": 2, "near_means_within_angstrom": 0.35}, "Cu–O": {"least_angstrom": 1.93, "mean_angstrom": 2.93, "film_atoms": 12, "film_atoms_near_the_least": 3, "near_means_within_angstrom": 0.35}, "Cu–Si": {"least_angstrom": 3.3, "mean_angstrom": 4.26, "film_atoms": 12, "film_atoms_near_the_least": 2, "near_means_within_angstrom": 0.35}, "Pd–Y": {"least_angstrom": 2.66, "mean_angstrom": 3.4, "film_atoms": 12, "film_atoms_near_the_least": 2, "near_means_within_angstrom": 0.35}, "Pd–O": {"least_angstrom": 2.13, "mean_angstrom": 2.97, "film_atoms": 12, "film_atoms_near_the_least": 3, "near_means_within_angstrom": 0.35}, "Pd–Si": {"least_angstrom": 3.34, "mean_angstrom": 4.27, "film_atoms": 12, "film_atoms_near_the_least": 3, "near_means_within_angstrom": 0.35}}, "in_the_top_angstrom_of_a_cell_of_the_bare_face": "4 O and 1 Y", "area_angstrom2": 144.6, "film_principal_strains": [-0.0088, -0.0229], "angle_as_laid_between_film_shortest_in_plane_bond_and_face_shortest_repeat_degrees": 0.0, "k_mesh": [2, 2, 1], "electron_barrier_with_HSE06_edges_eV": 3.82, "ceramic_HSE06_gap_on_its_mesh_eV": 6.59, "barrier_range_over_the_middle_atoms_eV": 0.73, "barrier_definition": "The bulk's HSE06 conduction edge, lined up on the electrostatic potential at the slab's middle atoms, less the slab's r²SCAN+rVV10 Fermi level. The range is the span of those atoms' line-ups. That span is between single sites of a thin, relaxed slab, and isn't the mean's error. In 173 test designs the innermost atoms alone moved the mean by at most about 0.25 eV.", "bulk_HSE06_and_r2SCAN_edges_seconds_on_16_CPUs": 223, "crystals": ["Y₂SiO₅ is indexed in C2/c, with a = 14.403 Å, b = 6.693 Å, c = 10.373 Å, β = 122.2°, as DFT relaxed it. It started from the Crystallography Open Database's entry 1542007, which PET-MAD relaxed first.", "CuPd is indexed in Pm-3m, with a = 2.966 Å, as DFT relaxed it. It started from the Crystallography Open Database's entry 9008813, which PET-MAD relaxed first."], "structure_relaxed_by_PET_MAD": {"cell_angstrom": [[-10.761, 6.069, 0.0], [-2.3, -12.139, 0.0], [0.0, 0.0, 27.182]], "elements": ["Y", "Y", "Y", "O", "O", "O", "O", "O", "O", "O", "O", "O", "Y", "Y", "Y", "O", "O", "O", "O", "O", "O", "Si", "Si", "Si", "Si", "Si", "Si", "O", "O", "O", "O", "O", "O", "Y", "Y", "Y", "O", "O", "O", "O", "O", "O", "O", "O", "O", "Y", "Y", "Y", "Y", "Y", "Y", "O", "O", "O", "O", "O", "O", "O", "O", "O", "Y", "Y", "Y", "O", "O", "O", "O", "O", "O", "Si", "Si", "Si", "Si", "Si", "Si", "O", "O", "O", "O", "O", "O", "Y", "Y", "Y", "O", "O", "O", "O", "O", "O", "O", "O", "O", "Y", "Y", "Y", "Pd", "Pd", "Pd", "Pd", "Pd", "Pd", "Pd", "Pd", "Pd", "Pd", "Pd", "Pd", "Cu", "Cu", "Cu", "Cu", "Cu", "Cu", "Cu", "Cu", "Cu", "Cu", "Cu", "Cu", "Pd", "Pd", "Pd", "Pd", "Pd", "Pd", "Pd", "Pd", "Pd", "Pd", "Pd", "Pd", "Cu", "Cu", "Cu", "Cu", "Cu", "Cu", "Cu", "Cu", "Cu", "Cu", "Cu", "Cu", "Pd", "Pd", "Pd", "Pd", "Pd", "Pd", "Pd", "Pd", "Pd", "Pd", "Pd", "Pd", "Cu", "Cu", "Cu", "Cu", "Cu", "Cu", "Cu", "Cu", "Cu", "Cu", "Cu", "Cu", "Pd", "Pd", "Pd", "Pd", "Pd", "Pd", "Pd", "Pd", "Pd", "Pd", "Pd", "Pd", "Cu", "Cu", "Cu", "Cu", "Cu", "Cu", "Cu", "Cu", "Cu", "Cu", "Cu", "Cu"], "positions_angstrom": [[-3.881, -7.128, 5.669], [-9.522, 5.011, 5.669], [-6.701, -1.059, 5.669], [-8.947, -0.247, 5.5], [-6.126, -6.316, 5.5], [-1.006, -0.247, 5.5], [-2.956, -9.04, 5.752], [-8.597, 3.099, 5.752], [-5.777, -2.97, 5.752], [-11.09, -5.138, 6.25], [-5.97, 0.931, 6.25], [-3.149, -5.138, 6.25], [-7.146, -4.426, 6.514], [-4.325, -10.495, 6.514], [-9.966, 1.644, 6.514], [-10.925, -1.92, 6.462], [-8.105, -7.99, 6.462], [-2.985, -1.92, 6.462], [-8.233, -2.395, 6.711], [-5.413, -8.464, 6.711], [-11.054, 3.674, 6.711], [-9.483, -1.318, 6.63], [-6.663, -7.388, 6.63], [-1.542, -1.318, 6.63], [-10.447, -5.522, 7.696], [-5.326, 0.547, 7.696], [-2.506, -5.522, 7.696], [-2.897, -7.14, 7.769], [-10.838, -7.14, 7.769], [-5.717, -1.07, 7.769], [-8.87, -5.231, 7.824], [-3.75, 0.838, 7.824], [-11.691, 0.838, 7.824], [-12.323, -3.008, 7.683], [-7.203, 3.062, 7.683], [-4.382, -3.008, 7.683], [-9.261, -0.473, 8.027], [-6.441, -6.542, 8.027], [-1.32, -0.473, 8.027], [-6.436, -3.737, 8.432], [-3.616, -9.806, 8.432], [-9.256, 2.332, 8.432], [-11.341, -4.798, 8.832], [-6.22, 1.272, 8.832], [-3.4, -4.798, 8.832], [-7.558, -1.705, 9.018], [-4.737, -7.774, 9.018], [-10.378, 4.365, 9.018], [-7.449, -5.248, 9.642], [-2.324, 0.825, 9.642], [-10.261, 0.824, 9.637], [-11.661, -2.281, 9.686], [-8.852, -8.305, 9.66], [-3.761, -2.251, 9.698], [-8.592, -3.261, 10.397], [-5.731, -9.326, 10.326], [-0.623, -3.225, 10.343], [-8.49, -0.329, 10.537], [-5.688, -6.451, 10.589], [-0.49, -0.248, 10.54], [-10.653, -3.999, 11.004], [-5.519, 2.118, 10.958], [-2.683, -3.936, 10.972], [-3.294, -7.883, 10.861], [-8.956, 4.26, 10.868], [-6.16, -1.819, 10.895], [-9.319, -5.977, 10.881], [-4.216, 0.107, 10.88], [-1.357, -5.979, 10.862], [-1.708, -7.598, 10.864], [-9.674, -7.595, 10.855], [-4.577, -1.516, 10.889], [-5.442, -5.684, 12.003], [-2.669, -11.769, 12.038], [-8.288, 0.363, 11.992], [-6.75, -4.694, 11.992], [-3.984, -10.773, 12.04], [-9.592, 1.373, 11.985], [-12.034, -5.056, 12.424], [-6.875, 0.995, 12.279], [-4.029, -5.06, 12.264], [-7.713, -2.726, 12.355], [-4.864, -8.741, 12.278], [-10.504, 3.368, 12.31], [-11.674, -2.047, 12.201], [-8.876, -8.144, 12.174], [-3.782, -2.013, 12.228], [-9.241, -4.185, 13.123], [-4.218, 2.096, 12.958], [-1.35, -4.086, 12.949], [-8.813, -0.785, 13.072], [-5.913, -6.832, 13.117], [-0.9, -0.85, 13.025], [-8.24, -6.169, 12.974], [-3.249, 0.007, 13.008], [-11.12, -0.026, 12.982], [-14.004, -0.457, 15.276], [-10.507, -2.386, 15.314], [-17.564, 1.638, 15.37], [-15.545, -2.974, 15.387], [-11.878, -4.992, 15.088], [-19.107, -1.018, 15.509], [-16.958, -5.527, 15.558], [-13.433, -7.471, 15.188], [-9.728, -9.517, 15.308], [-18.459, -8.035, 15.315], [-14.774, -10.064, 15.024], [-11.267, -12.053, 15.283], [-16.562, -0.674, 15.123], [-13.025, -2.764, 15.302], [-9.354, -4.608, 15.084], [-18.018, -3.355, 14.644], [-14.402, -5.179, 15.404], [-10.89, -7.307, 15.246], [-19.482, -5.75, 15.185], [-15.937, -7.864, 15.426], [-12.262, -9.733, 15.352], [-20.976, -8.253, 15.406], [-17.301, -10.268, 15.209], [-13.829, -12.283, 15.63], [-15.811, 0.584, 17.356], [-12.271, -1.499, 17.514], [-8.705, -3.489, 17.429], [-17.323, -1.968, 17.347], [-13.713, -3.947, 17.491], [-10.1, -5.966, 17.355], [-18.747, -4.448, 17.356], [-15.157, -6.517, 17.491], [-11.664, -8.458, 17.455], [-20.244, -6.948, 17.452], [-16.679, -9.091, 17.476], [-13.012, -10.997, 17.53], [-14.797, -1.673, 17.437], [-11.222, -3.768, 17.346], [-18.32, 0.351, 17.488], [-16.214, -4.203, 17.543], [-12.628, -6.176, 17.317], [-19.901, -2.239, 17.528], [-17.733, -6.81, 17.514], [-14.177, -8.811, 17.295], [-10.526, -10.741, 17.4], [-19.224, -9.254, 17.473], [-15.539, -11.287, 17.347], [-12.021, -13.316, 17.435], [-14.024, -0.435, 19.584], [-10.436, -2.458, 19.584], [-17.611, 1.588, 19.584], [-15.495, -2.964, 19.584], [-11.908, -4.987, 19.584], [-19.082, -0.941, 19.584], [-16.967, -5.493, 19.584], [-13.38, -7.516, 19.584], [-9.793, -9.54, 19.584], [-18.439, -8.022, 19.584], [-14.852, -10.045, 19.584], [-11.265, -12.068, 19.584], [-16.553, -0.688, 19.584], [-12.966, -2.711, 19.584], [-9.379, -4.734, 19.584], [-18.025, -3.217, 19.584], [-14.438, -5.24, 19.584], [-10.851, -7.263, 19.584], [-19.496, -5.746, 19.584], [-15.909, -7.769, 19.584], [-12.322, -9.792, 19.584], [-20.968, -8.275, 19.584], [-17.381, -10.298, 19.584], [-13.794, -12.321, 19.584], [-15.817, 0.576, 21.681], [-12.23, -1.447, 21.681], [-8.643, -3.47, 21.681], [-17.289, -1.953, 21.681], [-13.702, -3.976, 21.681], [-10.115, -5.999, 21.681], [-18.761, -4.482, 21.681], [-15.174, -6.505, 21.681], [-11.586, -8.528, 21.681], [-20.232, -7.011, 21.681], [-16.645, -9.034, 21.681], [-13.058, -11.057, 21.681], [-14.76, -1.7, 21.682], [-11.172, -3.723, 21.682], [-18.346, 0.323, 21.682], [-16.231, -4.229, 21.682], [-12.644, -6.252, 21.682], [-19.818, -2.206, 21.682], [-17.703, -6.758, 21.682], [-14.116, -8.781, 21.682], [-10.529, -10.804, 21.682], [-19.175, -9.286, 21.682], [-15.588, -11.31, 21.682], [-12.001, -13.333, 21.682]]}, "structure_relaxed_by_DFT": {"cell_angstrom": [[-10.761, 6.069, 0.0], [-2.3, -12.139, 0.0], [0.0, 0.0, 27.182]], "elements": ["Y", "Y", "Y", "O", "O", "O", "O", "O", "O", "O", "O", "O", "Y", "Y", "Y", "O", "O", "O", "O", "O", "O", "Si", "Si", "Si", "Si", "Si", "Si", "O", "O", "O", "O", "O", "O", "Y", "Y", "Y", "O", "O", "O", "O", "O", "O", "O", "O", "O", "Y", "Y", "Y", "Y", "Y", "Y", "O", "O", "O", "O", "O", "O", "O", "O", "O", "Y", "Y", "Y", "O", "O", "O", "O", "O", "O", "Si", "Si", "Si", "Si", "Si", "Si", "O", "O", "O", "O", "O", "O", "Y", "Y", "Y", "O", "O", "O", "O", "O", "O", "O", "O", "O", "Y", "Y", "Y", "Pd", "Pd", "Pd", "Pd", "Pd", "Pd", "Pd", "Pd", "Pd", "Pd", "Pd", "Pd", "Cu", "Cu", "Cu", "Cu", "Cu", "Cu", "Cu", "Cu", "Cu", "Cu", "Cu", "Cu", "Pd", "Pd", "Pd", "Pd", "Pd", "Pd", "Pd", "Pd", "Pd", "Pd", "Pd", "Pd", "Cu", "Cu", "Cu", "Cu", "Cu", "Cu", "Cu", "Cu", "Cu", "Cu", "Cu", "Cu", "Pd", "Pd", "Pd", "Pd", "Pd", "Pd", "Pd", "Pd", "Pd", "Pd", "Pd", "Pd", "Cu", "Cu", "Cu", "Cu", "Cu", "Cu", "Cu", "Cu", "Cu", "Cu", "Cu", "Cu", "Pd", "Pd", "Pd", "Pd", "Pd", "Pd", "Pd", "Pd", "Pd", "Pd", "Pd", "Pd", "Cu", "Cu", "Cu", "Cu", "Cu", "Cu", "Cu", "Cu", "Cu", "Cu", "Cu", "Cu"], "positions_angstrom": [[-3.881, -7.128, 5.669], [-9.522, 5.011, 5.669], [-6.701, -1.059, 5.669], [-8.947, -0.247, 5.5], [-6.126, -6.316, 5.5], [-1.006, -0.247, 5.5], [-2.956, -9.04, 5.752], [-8.597, 3.099, 5.752], [-5.777, -2.97, 5.752], [-11.09, -5.138, 6.25], [-5.97, 0.931, 6.25], [-3.149, -5.138, 6.25], [-7.146, -4.426, 6.514], [-4.325, -10.495, 6.514], [-9.966, 1.644, 6.514], [-10.925, -1.92, 6.462], [-8.105, -7.99, 6.462], [-2.985, -1.92, 6.462], [-8.233, -2.395, 6.711], [-5.413, -8.464, 6.711], [-11.054, 3.674, 6.711], [-9.483, -1.318, 6.63], [-6.663, -7.388, 6.63], [-1.542, -1.318, 6.63], [-10.447, -5.522, 7.696], [-5.326, 0.547, 7.696], [-2.506, -5.522, 7.696], [-2.897, -7.14, 7.769], [-10.838, -7.14, 7.769], [-5.717, -1.07, 7.769], [-8.87, -5.231, 7.824], [-3.75, 0.838, 7.824], [-11.691, 0.838, 7.824], [-12.323, -3.008, 7.683], [-7.203, 3.062, 7.683], [-4.382, -3.008, 7.683], [-9.261, -0.473, 8.027], [-6.441, -6.542, 8.027], [-1.32, -0.473, 8.027], [-6.436, -3.737, 8.432], [-3.616, -9.806, 8.432], [-9.256, 2.332, 8.432], [-11.341, -4.798, 8.832], [-6.22, 1.272, 8.832], [-3.4, -4.798, 8.832], [-7.558, -1.705, 9.018], [-4.737, -7.774, 9.018], [-10.378, 4.365, 9.018], [-7.453, -5.256, 9.635], [-2.33, 0.82, 9.635], [-10.266, 0.818, 9.63], [-11.665, -2.287, 9.687], [-8.851, -8.314, 9.664], [-3.763, -2.255, 9.698], [-8.595, -3.266, 10.383], [-5.738, -9.334, 10.328], [-0.632, -3.232, 10.327], [-8.506, -0.353, 10.546], [-5.702, -6.468, 10.592], [-0.504, -0.273, 10.54], [-10.655, -3.999, 10.995], [-5.523, 2.11, 10.958], [-2.691, -3.949, 10.962], [-3.297, -7.887, 10.856], [-8.953, 4.253, 10.862], [-6.158, -1.819, 10.892], [-9.322, -5.981, 10.88], [-4.213, 0.102, 10.885], [-1.368, -5.982, 10.855], [-1.711, -7.602, 10.862], [-9.67, -7.6, 10.857], [-4.574, -1.521, 10.89], [-5.455, -5.693, 12.004], [-2.667, -11.772, 12.027], [-8.298, 0.362, 11.992], [-6.754, -4.691, 11.983], [-3.969, -10.761, 12.023], [-9.596, 1.377, 11.973], [-12.021, -5.078, 12.403], [-6.881, 0.987, 12.272], [-4.037, -5.074, 12.261], [-7.731, -2.716, 12.319], [-4.871, -8.738, 12.259], [-10.526, 3.372, 12.274], [-11.681, -2.046, 12.204], [-8.871, -8.141, 12.181], [-3.78, -2.024, 12.231], [-9.237, -4.171, 13.097], [-4.204, 2.084, 12.972], [-1.345, -4.085, 12.92], [-8.823, -0.787, 13.07], [-5.931, -6.843, 13.112], [-0.915, -0.843, 13.021], [-8.249, -6.161, 12.968], [-3.206, -0.019, 12.99], [-11.13, -0.025, 12.97], [-14.004, -0.458, 15.268], [-10.512, -2.394, 15.284], [-17.567, 1.664, 15.329], [-15.549, -2.965, 15.356], [-11.866, -4.987, 15.085], [-19.108, -1.025, 15.464], [-16.937, -5.528, 15.505], [-13.433, -7.462, 15.188], [-9.74, -9.513, 15.255], [-18.46, -8.026, 15.279], [-14.771, -10.06, 15.019], [-11.287, -12.04, 15.25], [-16.561, -0.646, 15.121], [-13.021, -2.759, 15.278], [-9.336, -4.594, 15.068], [-18.013, -3.398, 14.649], [-14.387, -5.157, 15.38], [-10.898, -7.302, 15.271], [-19.494, -5.746, 15.24], [-15.942, -7.87, 15.412], [-12.269, -9.718, 15.34], [-20.992, -8.232, 15.395], [-17.308, -10.276, 15.205], [-13.828, -12.291, 15.596], [-15.802, 0.582, 17.331], [-12.273, -1.495, 17.469], [-8.696, -3.489, 17.395], [-17.32, -1.96, 17.32], [-13.709, -3.943, 17.448], [-10.089, -5.957, 17.317], [-18.735, -4.434, 17.324], [-15.151, -6.514, 17.436], [-11.656, -8.469, 17.426], [-20.244, -6.958, 17.429], [-16.683, -9.081, 17.442], [-12.994, -11.001, 17.477], [-14.793, -1.678, 17.402], [-11.214, -3.756, 17.328], [-18.308, 0.352, 17.432], [-16.208, -4.205, 17.499], [-12.618, -6.182, 17.304], [-19.902, -2.234, 17.475], [-17.73, -6.799, 17.458], [-14.173, -8.815, 17.281], [-10.504, -10.748, 17.352], [-19.213, -9.258, 17.428], [-15.528, -11.271, 17.32], [-12.017, -13.323, 17.395], [-14.029, -0.428, 19.531], [-10.442, -2.451, 19.531], [-17.616, 1.595, 19.531], [-15.501, -2.957, 19.531], [-11.914, -4.98, 19.531], [-19.088, -0.934, 19.531], [-16.973, -5.486, 19.531], [-13.386, -7.509, 19.531], [-9.799, -9.532, 19.531], [-18.445, -8.015, 19.531], [-14.858, -10.038, 19.531], [-11.271, -12.061, 19.531], [-16.559, -0.681, 19.531], [-12.972, -2.704, 19.531], [-9.385, -4.727, 19.531], [-18.03, -3.21, 19.531], [-14.444, -5.233, 19.531], [-10.856, -7.256, 19.531], [-19.502, -5.739, 19.531], [-15.915, -7.762, 19.531], [-12.328, -9.785, 19.531], [-20.974, -8.268, 19.531], [-17.387, -10.291, 19.531], [-13.8, -12.314, 19.531], [-15.823, 0.583, 21.628], [-12.236, -1.44, 21.628], [-8.649, -3.463, 21.628], [-17.295, -1.946, 21.628], [-13.708, -3.969, 21.628], [-10.121, -5.992, 21.628], [-18.766, -4.475, 21.628], [-15.179, -6.498, 21.628], [-11.592, -8.521, 21.628], [-20.238, -7.004, 21.628], [-16.651, -9.027, 21.628], [-13.064, -11.05, 21.628], [-14.765, -1.693, 21.628], [-11.178, -3.716, 21.628], [-18.352, 0.33, 21.628], [-16.237, -4.222, 21.628], [-12.65, -6.245, 21.628], [-19.824, -2.198, 21.628], [-17.709, -6.75, 21.628], [-14.122, -8.774, 21.628], [-10.535, -10.797, 21.628], [-19.181, -9.279, 21.628], [-15.594, -11.303, 21.628], [-12.006, -13.326, 21.628]]}, "run_times": ["search of a film's placings with PET-MAD (192 atoms): 205 s on 16 vCPUs (AMD EPYC).", "r²SCAN+rVV10 relaxation of a slab, 5 runs (96 to 192 atoms): 78 to 655 s each on 16 vCPUs (AMD EPYC, Intel Xeon).", "r²SCAN+rVV10 levels of a slab (192 atoms): 310 s on 16 vCPUs (AMD EPYC)."]}